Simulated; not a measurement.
{"formula": "UGeCl6", "space_group": "R-3", "property": "Bader charges", "method": {"name": "r²SCAN+U (U = 1 eV on uranium), with Bader's analysis of the density", "program": "our DFT code", "known_error": "In our tests on over 100 crystals, our DFT code's and VASP's mean charges of an element differed by 0.01 e in the median, and by about 0.3 e at most, in perchlorates, where our DFT code's match a calculation with all the electrons."}, "notes": ["A Bader charge is not an oxidation state: in a salt it's usually smaller, and in an alloy it also counts how the atoms share the space.", "Our own script averages the atoms' charges, and gives any maximum of the density on a bond between two like atoms of a non-metal or metalloid to those atoms.", "The values leave out spin–orbit coupling.", "The remaining notes are on the crystal's structure and ground state.", "The ground state's moments on uranium are the spins alone, without the orbital moments that spin–orbit coupling brings. The real moments on uranium, and their order, may be quite different, or they may vanish.", "In our tests on UO₂, CeO₂ and CeF₃, the gap in r²SCAN+U was about 1 to 3 eV too narrow (against the measured gaps in Chen and Kaltsoyannis, J. Phys. Chem. C 126, 11426, 2022; Lukens et al., Chemical Science, 2023; and Itoh et al., Journal of Luminescence, 2009).", "With spin–orbit coupling a gap in r²SCAN+U is usually too narrow, so it needn't be nearer the real one than the gap without.", "r²SCAN+U can choose the wrong magnetic order, or give one to a crystal that really has none."], "caution": "The crystal's structure or ground state is in some doubt; see the notes after the results.", "values": {"mean_charges_e": {"U": 2.44, "Ge": 1.24, "Cl": -0.61}, "mean_basin_volumes_Å3": {"U": 19.2, "Ge": 16.4, "Cl": 31.7}}, "structure": {"cell": {"a": 6.545, "c": 18.393}, "sites": [["U", "3a", 0, 0, 0], ["Ge", "3b", 0, 0, 0.5], ["Cl", "18f", 0.0043, 0.3405, 0.7506]], "relaxed_in": "r²SCAN+U (U = 1 eV on uranium)", "starting_structure": "a calculated one from the Alexandria database"}, "ground_state": {"method": "r²SCAN+U", "program": "our DFT code", "energy_above_hull_meV_per_atom": 66, "magnetic_order": "ferromagnetic", "kind_of_order_is_decided_in_this_method": false}, "notes_on_the_results": {"notes": ["The remaining notes are on the crystal's structure and ground state.", "The magnetic order is undecided, since the lowest states are too close to rank with confidence.", "The gap depends on the order: in r²SCAN+U and on the same k-points, another state, with opposed spins and no net moment, has a gap that is 0.19 eV wider."]}, "run_times": {"this_property": ["Our DFT code, r²SCAN+U single point with Bader charges (8 atoms, 200 k-points, spin-polarised): 66 s on 4 vCPUs (Intel Xeon)."]}}